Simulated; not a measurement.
{"formula": "Ag2Zn(CO3)2", "space_group": "R-3", "property": "effective masses", "method": {"name": "r²SCAN without spin–orbit coupling or phonons, as the bare bands' conductivity masses, averaged over each edge's carriers at 300 K", "program": "The DFT code and BoltzTraP2 26.3.1"}, "notes": ["A carrier's mass is the harmonic mean over directions.", "The distance to the next band is the least at one k-point, among the states within 0.1 eV of the edge.", "Coordinates of k are in the reciprocal axes of the conventional cell.", "The remaining notes are on the crystal's structure and ground state.", "r²SCAN puts Cu's and Ag's filled d levels too high, so such a compound's gap is typically 0.8 to 1.5 eV too narrow, and can close."], "caution": "Some of these results are doubtful; see the notes after them.", "values": {"electron_mass_mₑ": 0.63, "electron_masses_by_direction_mₑ": {"in the ab plane": 0.49, "along c": 1.4}, "electron_density_of_states_mass_mₑ": 0.68, "effective_density_of_conduction_states_at_300_K_per_cm3": 1.4e+19, "conduction_bottom_at": "Γ", "distance_to_the_next_conduction_band_eV": 2.03, "hole_mass_mₑ": 6.1, "hole_masses_by_direction_mₑ": {"in the ab plane": 5.0, "along c": 11}, "hole_density_of_states_mass_mₑ": 11, "effective_density_of_valence_states_at_300_K_per_cm3": 9.7e+20, "valence_top_at": "zone-boundary point k = (0, 0.5, 1)", "distance_to_the_next_valence_band_eV": 0.04}, "structure": {"cell": {"a": 4.954, "c": 17.21}, "sites": [["Ag", "6c", 0, 0, 0.1937], ["Zn", "3a", 0, 0, 0], ["C", "6c", 0, 0, 0.4036], ["O", "18f", 0.0585, 0.2842, 0.5949]], "relaxed_in": "r²SCAN", "starting_structure": "a calculated one, made by putting other elements into a structure from the Materials Project or the Crystallography Open Database and relaxing it with the learned potential PET-OMat"}, "ground_state": {"method": "r²SCAN", "program": "dft", "energy_above_hull_meV_per_atom": 35, "magnetic_order": "none"}, "notes_on_the_results": {"notes": ["The gap of these bands, 1.83 eV, is well under HSE06's with spin–orbit coupling, 3.11, so their edges may be other states than the real ones, or have other shapes."], "on_the_method": {"known_error": "We have no test on bands as narrow as its holes', whose masses depend strongly on the functional, and whose real carriers often hop as small polarons."}}, "run_times": {"this_property": ["r²SCAN single point with band energies, 2 runs (11 atoms, 81 k-points): 9 s (bands at 86 k-points) and 11 s (bands at 94 k-points) on 4 vCPUs (AMD EPYC).", "r²SCAN single point with band energies, 3 runs (11 atoms, 81 k-points): from 8 s (bands at 311 k-points) to 12 s (bands at 320 k-points) on 16 vCPUs (AMD EPYC), summing to 30 s.", "BoltzTraP2, band interpolation and Boltzmann transport (11 atoms, 4 bands, 451 irreducible k-points): 8 s on 4 vCPUs (AMD EPYC).", "Together these used 9.9 vCPU-minutes."]}}